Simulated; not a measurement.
{"formula": "La2Hf2O7", "space_group": "Fd-3m", "property": "point defect", "of": {"defect": "Mg on La's site"}, "method": {"name": "DD-RSH-CAM supercell at one k-point, with the atoms held where r²SCAN left them after a search in PBEsol, and corrected for its size", "program": "VASP 6.6.1, with our DFT code for the band gap and the permittivities, and pydefect 0.10.1 for the correction", "known_error": "Four deep acceptors' levels were 0.4 to 1.2 eV deeper than measured."}, "notes": ["Charges from +1 to −1 were calculated, in a supercell of 88 atoms whose images lie 10.8 Å apart. There, at one mean-value k-point, away from Γ, VASP relaxed eight defect structures with PBEsol, and then, with r²SCAN, the best at each charge that the defect held. A relaxation stops, often at its first step in the second functional, once it is predicted to gain under 4 meV more in the first or 8 meV in the second, and that gain is counted. One that runs out of steps may have up to 50 meV left. The size correction (after Kumagai and Oba) uses a static permittivity of 27.", "The remaining notes are on the crystal's structure and ground state.", "The gap in r²SCAN is typically 20 to 30% too narrow, by our tests."], "caution": "Some of these results are doubtful; see the notes after them.", "structure": {"origin_choice": 2, "cell": {"a": 10.773}, "sites": [["La", "16c", 0, 0, 0], ["Hf", "16d", 0.5, 0.5, 0.5], ["O", "8a", 0.125, 0.125, 0.125], ["O", "48f", 0.42, 0.125, 0.125]], "relaxed_in": "r²SCAN", "starting_structure": "a calculated one from the Materials Project"}, "values": {"host_band_gap_eV": 7.2, "stable_charges": [1, 0, -1], "transition_levels": [{"charges": "+1/0", "above_valence_band_eV": 1.41, "below_conduction_band_eV": 5.8}, {"charges": "0/-1", "above_valence_band_eV": 1.74, "below_conduction_band_eV": 5.47}]}, "ground_state": {"method": "r²SCAN", "program": "our DFT code", "energy_above_hull_meV_per_atom": 0, "magnetic_order": "none"}, "notes_on_the_results": {"notes": ["VASP then ran DD-RSH-CAM on three of the defect's structures and on the perfect cell, with the atoms held. Those are the states that were stable in r²SCAN or might become so, and the hybrid hasn't tested any other charge. The valence-band top is the perfect cell's highest level, moved by r²SCAN's step from its k-point to the true top, and the gap of 7.2 eV is DD-RSH-CAM's by our DFT code. These values leave out spin–orbit coupling, which narrows the ground state's gap by 0.06 eV. DD-RSH-CAM's share of exact exchange falls from 100% at short range to 23% at long range, which is the inverse of the crystal's electronic permittivity, and is half way between at 0.3 Å. Where a band edge is made of d levels whose shell isn't full, DD-RSH-CAM's gap can be far too wide: by 1 to 3 eV in the monoxides from MnO to NiO (Liu et al., 2020, J. Phys.: Condens. Matter 32, 015502). In our tests it is 0.7 eV too wide in TiO₂, whose shell is empty, and in LiCoO₂, whose cobalt has no moment, it is 6.5 eV where HSE06 gives 4.2.", "As the Fermi level rises through the gap, the defect's charge goes from +1 to 0, then −1. (+1/0) lies 1.41 eV above the valence-band top and 5.80 eV below the conduction-band bottom. (0/−1) lies 1.74 eV above the valence-band top and 5.47 eV below the conduction-band bottom.", "Counting from the valence-band top, the study from r²SCAN's energies, in HSE06's gap of 6.0 eV, has (+1/0) unsettled at 0.32 eV; (0/−1) at 0.88 eV. That puts (0/−1) 5.10 eV below HSE06's conduction-band bottom. That study's energy at a charge of 0 isn't plain r²SCAN's, whose self-interaction tends to spread a carrier. The trapped hole's energy is taken from its orbital, as calculated in the same structure without that carrier.", "At a charge of −1, it has 4 O at 2.06 to 2.09 Å, where La had 8 O at 2.33 to 2.64 Å (of which 4 O are now 2.85 to 3.55 Å away), and lies 0.7 Å off the site. At a charge of 0, with one unpaired electron and 79% of the atoms' spin on one O, it has 5 O at 2.06 to 2.79 Å, where La had 8 O at 2.33 to 2.64 Å (of which 3 O are now 2.97 to 3.51 Å away), and lies 0.7 Å off the site. At a charge of +1, it has 6 O at 2.01 to 2.56 Å, where La had 8 O at 2.33 to 2.64 Å (of which 2 O are now 3.56 to 3.69 Å away), and lies 0.7 Å off the site, and one O atom has moved 2.1 Å off its site.", "At a charge of +1, DD-RSH-CAM leaves a force of 1.4 eV/Å, net of any in the perfect cell, on an atom, so that state might gain up to some tenths of an eV by relaxing. With self-interaction taken out, the study in r²SCAN traps a hole 0.88 eV from the valence-band top, at a charge of 0. Methods can differ by half an eV or more on such a carrier, even on one structure.", "Much of the conduction-band bottom lies on La, whose 4f levels r²SCAN misplaces, so the defect's levels are less sure than usual.", "Places off the site weren't searched at a charge of −1, and so small an ion may lie lower at one. This Mg has no valence electron left to give once the defect's charge is −1, so at +1 the further holes are on the host's atoms, some of which may have formed a new bond. Only the nearest neighbours are listed, so longer bonds may be left out.", "In the study in r²SCAN, the last hole at a charge of +1 is bound hardly more deeply, if at all, than one that traps itself in the perfect crystal, which gains 0.57 eV with its self-interaction avoided. So it may belong or pass to the host, and that charge may not be stable.", "The remaining notes are on the crystal's structure and ground state.", "Learned potentials relaxed some other structures of this formula and put them higher, and DFT didn't calculate them, so one may still be lower."]}, "run_times": {"this_property": ["Our DFT code, r²SCAN DFPT permittivity and Born charges with their ground state (22 atoms, 3×3×3 k-mesh, further k-points of its own for the field's response): 11 s on 16 vCPUs (AMD EPYC).", "Our DFT code, RPA@r²SCAN dielectric matrix at one q-point with its ground state (22 atoms, 1 k-point, 1,304 empty bands, 150 eV screening cutoff): 25 s on 16 vCPUs (AMD EPYC).", "Our DFT code, DD-RSH-CAM single point (22 atoms, 16 k-points): 41 s on 16 vCPUs (AMD EPYC).", "Our DFT code, DD-RSH-CAM's screened stand-in single point with band energies (22 atoms, 16 k-points, bands at 1 k-point): 65 s on 16 vCPUs (AMD EPYC).", "Our DFT code, HSE06 single point with band energies (22 atoms, 16 k-points, bands at 1 k-point): 55 s on 16 vCPUs (AMD EPYC).", "Our DFT code, r²SCAN single point with band energies (22 atoms, 4×4×4 k-mesh, bands at 4 k-points): 9 s on 4 vCPUs (AMD EPYC).", "Our DFT code, r²SCAN DFPT Γ-point phonons, permittivity and Born charges with their ground state (22 atoms, 3×3×3 k-mesh, further k-points of its own for the field's response): 45 s on 16 vCPUs (AMD EPYC).", "pydefect, finite-size charge corrections, 14 runs: 2 to 6 s each on 4 vCPUs, summing to 43 s.", "Its runs, timed or not, include those on the perfect crystal, and the semilocal search for the defect's structures."]}}